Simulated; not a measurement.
{"formula": "MnCo3Si4", "space_group": "R3", "property": "electric field gradients and quadrupole couplings", "method": {"name": "r²SCAN", "program": "dft", "known_error": "In our tests on 74 crystals, none a known magnet or with a U, 83 quadrupole couplings lay typically 10% from the measured ones, but small ones can be far off, and in four salts with nearly degenerate d orbitals Fe's Mössbauer splittings were mostly 1.6 to 3 times too large."}, "notes": ["The gradients are for atoms at rest. Vzz is the tensor's principal value of largest size. A coupling is the size of eQVzz/h, for the isotope's tabulated quadrupole moment Q (Stone, IAEA, INDC(NDS)-0833, 2021). A site's number counts its element's sites in the structure's order.", "The gradients are those of the magnetic state, whose order, uneven filling of the orbitals or slight distortion can give a site a gradient or an asymmetry that the structure's symmetry forbids. Where it makes a site's atoms differ, the largest is given. An NQR line leaves out the hyperfine field of that order, which would split it.", "The remaining notes are on the crystal's structure and ground state.", "r²SCAN puts the magnetic metals Cr, Fe and Co too low in energy beside many of their compounds, so one that has been made can seem unstable, most of all where that element is among its competing phases.", "r²SCAN can give a metal moments that are too large, or that the real one lacks, and can choose the wrong order."], "caution": "Some of these results are doubtful; see the notes after them.", "values": {"sites": {"Mn": {"Vzz_1e21_V_per_m2": 0.99, "asymmetry": 0.0, "isotope": "55Mn", "quadrupole_coupling_size_MHz": 7.92, "highest_NQR_line_MHz": 2.38}, "Co": {"Vzz_1e21_V_per_m2": 4.56, "asymmetry": 0.19, "Vzz_axis": "at 15° to its shortest bond (to Si)", "isotope": "59Co", "quadrupole_coupling_size_MHz": 46.3, "highest_NQR_line_MHz": 9.88}, "Si1": {"Vzz_1e21_V_per_m2": -4.56, "asymmetry": 0.0}, "Si2": {"Vzz_1e21_V_per_m2": -2.98, "asymmetry": 0.62}}}, "structure": {"cell": {"a": 6.261, "c": 7.632}, "sites": [["Mn", "3a", 0, 0, 0], ["Co", "9b", 0.0193, 0.7644, 0.4811], ["Si", "3a", 0, 0, 0.7048], ["Si", "9b", 0.1087, 0.3958, 0.9099]], "relaxed_in": "r²SCAN", "starting_structure": "a calculated one from the Open Quantum Materials Database"}, "ground_state": {"method": "r²SCAN", "program": "dft", "energy_above_hull_meV_per_atom": 32, "magnetic_order": "ferromagnetic"}, "notes_on_the_results": {"notes": ["By Löwdin's projections, Co's d orbitals hold 8.03 electrons, and dxy + dx²−y² − (dxz + dyz)/2 − dz² is +0.12, with z along the axis of Vzz. These counts move charge from anions to cations, so they compare only between sites with like neighbours, and to about 0.03 electron. A positive imbalance makes Vzz more positive, but uneven p orbitals, which aren't counted, often outweigh it.", "At Mn, Si1 and Si2, a coarser mesh of k-points may change the gradient by up to a quarter, or by 0.04 × 10²¹ V/m² where it is small."]}, "run_times": {"this_property": ["r²SCAN single point with electric field gradients, 2 runs (8 atoms, spin-polarised): 95 s (2,000 k-points) and 3.0 min (4,394 k-points) on 16 vCPUs (AMD EPYC).", "r²SCAN single point (8 atoms, 1,024 k-points, spin-polarised): 58 s on 16 vCPUs (AMD EPYC).", "Together these used 89 vCPU-minutes."]}}